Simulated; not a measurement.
{"material": "amorphous SiO₂/largely crystalline HfO₂ with an oxide layer of 75% Ca and 25% Nb", "family": "dipole layers between amorphous silica and largely crystalline hafnia", "design": {"dopant": "Nb", "codopant": "Ca", "share": 75}, "added_cations_1e14_per_cm2": {"Ca": 5.44, "Nb": 1.81}, "method": "Learned potentials made this structure. NEP89 quenched the two films, and PET-MAD relaxed them, and then, with every mass set to 25 u, melted the middle of the stack at 5000 K, held it at 3200 K for 4.5 ps, cooled it to 1400 K in 9 ps and then to 100 K, and relaxed it. r²SCAN at 500 eV (PAW, Γ point, dipole correction) then relaxed it for up to 12 steps, towards 0.12 eV/Å. Atoms tagged 0 stayed where the potentials put them, and those tagged 2 moved as one body. The undoped stacks' and crystalline oxides' values were calculated beforehand in the DFT code, with the same PAW files. A threshold shift is the vacuum step of a blank, which is the same stack with a layer of HfO₂, less this stack's.", "check_against_measurements": "This method missed its check: for six elements, differences between mean shifts were 0.32 V off, where 0.25 was allowed and predicting no change gives 0.44. That supports a large change's direction, and not its size. The other quantities are unchecked. No measured shift was compared for Ca. No measured shift was compared for Nb.", "limits": "There is no silicon channel, gate metal or fixed charge, and the layer was put at the interface by hand. The potentials have no explicit long-range electrostatics. PET-MAD's energies favour large dipoles more than r²SCAN's do, so it probably exaggerates differences between layers. The slab's free faces can set its gap. The melt's height is fixed by an assumed volume for each oxide, which the added thickness mostly repeats.", "note": "This is one small glass. Its step scatters from glass to glass by 0.6 to 1.2 V, depending on the layer, so only the mean of many is a prediction. A state's shares are as the DFT code divides it among the atoms, and another division would give other shares.", "zero_of_the_shifts": "The blank only adds HfO₂ to HfO₂, which should shift nothing, yet its vacuum step lies 0.26 ± 0.05 V from that of the stack with no layer, for an unknown cause. So the zero of these shifts is unsure by about that much, and those from the blank were mostly more negative than the measured ones.", "threshold_shift_of_all_cells_V": {"mean": -0.777, "standard_error": 0.077, "cells": 128, "mean_from_the_stack_with_no_layer": -0.513}, "r2SCAN": {"vacuum_step_hafnia_less_silica_eV": -0.863, "slab_gap_eV": 3.769, "highest_filled_state_shares": {"O": 0.94, "Si": 0.01, "Hf": 0.03, "Nb": 0.0, "Ca": 0.02}, "lowest_empty_state_shares": {"O": 0.31, "Si": 0.01, "Hf": 0.1, "Nb": 0.58, "Ca": 0.01}, "threshold_shift_V": -0.764, "largest_force_left_eV_per_angstrom": 0.27, "dopants": {"Ca": {"effective_coordination_number": 4.56, "oxygen_bond_angstrom": 2.297, "share_of_its_oxygens_on_Si": 0.56, "share_of_its_oxygens_on_Hf": 0.64}, "Nb": {"effective_coordination_number": 4.42, "oxygen_bond_angstrom": 1.901, "share_of_its_oxygens_on_Si": 0.3, "share_of_its_oxygens_on_Hf": 0.6}}, "Si_O_Si_bridges": 41, "oxygens_on_one_Si": 14, "O_O_bonds": 0}, "structure_from_the_learned_potentials": {"cell_angstrom": [10.5, 10.5, 29.0], "elements": "O O O Si O Si Si Si O O O O O O Si O Si Si O O O O O O Si O Si O O Si Si Si O Si O O O Si Si O O O O O O O O Si O O O Si O Si O O O O O O Si O Si O Si O Si O Si O Si O O O O O O O Hf O O O O O O Hf Hf Hf O Hf O Hf O O Hf O O O O O O O O O O Hf O O Hf O O O O Hf O Hf Hf O O O O Hf O Hf O O Hf O O O Hf Hf O O Hf Hf Hf Hf O Hf Hf O O Hf O O Nb O Ca O O O O Ca Ca Nb Ca O O Ca Ca O O", "tags": "1010001111111110011110001100010101011111001110111010111000000010011100001121121121221222111112221212112112221122111122222121122111112122222122211111111111111111111", "positions_angstrom": [[5.512, 7.249, 11.538], [4.009, 0.845, 5.744], [9.993, 4.316, 12.073], [4.506, 9.771, 5.859], [3.148, 3.468, 6.212], [2.521, 4.906, 6.808], [3.687, 4.982, 9.714], [9.145, 2.96, 9.26], [3.476, 1.559, 14.841], [8.841, 9.113, 18.832], [6.548, 3.944, 12.41], [5.08, 9.806, 12.105], [2.922, 6.053, 10.699], [7.617, 8.712, 12.045], [4.685, 2.122, 15.806], [4.399, 2.02, 8.104], [7.486, 9.611, 6.051], [4.224, 2.166, 9.717], [10.323, 1.676, 12.666], [1.817, 3.042, 12.243], [7.252, 1.399, 12.3], [7.993, 0.663, 5.91], [10.472, 0.589, 6.294], [8.596, 8.468, 5.636], [4.401, 9.983, 10.629], [7.653, 6.622, 10.302], [9.773, 7.464, 6.192], [3.448, 8.718, 5.148], [9.188, 4.302, 8.322], [0.277, 2.938, 11.718], [3.411, 1.947, 6.807], [8.561, 7.635, 11.188], [0.634, 7.739, 5.303], [9.889, 5.559, 13.122], [2.069, 1.305, 7.465], [1.307, 7.717, 9.491], [3.302, 5.765, 15.572], [6.04, 8.492, 12.432], [1.779, 8.846, 13.378], [7.977, 3.126, 10.327], [2.666, 6.396, 6.1], [0.243, 10.16, 8.69], [9.424, 8.595, 10.235], [3.314, 3.462, 10.074], [9.428, 6.838, 12.228], [9.349, 5.873, 6.12], [5.75, 9.901, 9.726], [2.368, 7.602, 10.665], [3.511, 8.685, 10.328], [8.902, 1.745, 8.188], [3.556, 0.813, 10.347], [9.834, 4.478, 6.833], [5.286, 5.188, 9.958], [6.872, 2.654, 11.425], [0.017, 2.7, 10.119], [1.863, 9.152, 6.988], [10.144, 7.732, 7.769], [6.03, 9.548, 5.278], [9.42, 3.087, 6.028], [0.948, 4.583, 6.982], [9.185, 1.55, 6.588], [3.348, 5.159, 8.166], [6.048, 6.586, 10.134], [7.209, 9.273, 7.614], [2.166, 7.961, 5.874], [5.606, 2.332, 10.465], [0.027, 8.588, 9.057], [8.765, 5.236, 14.252], [1.078, 0.036, 7.35], [4.611, 9.432, 7.457], [5.838, 8.989, 8.412], [5.655, 7.423, 8.8], [0.924, 9.591, 17.776], [0.779, 5.875, 13.834], [1.726, 4.315, 23.799], [8.475, 10.368, 15.541], [5.659, 6.214, 18.188], [4.165, 0.806, 23.849], [9.943, 7.539, 18.387], [8.282, 3.806, 19.594], [1.761, 2.568, 21.843], [9.244, 1.831, 17.419], [1.725, 0.815, 23.796], [6.978, 7.809, 23.8], [3.181, 4.482, 19.318], [5.602, 4.309, 22.326], [0.354, 4.311, 22.324], [8.271, 6.058, 23.424], [0.73, 0.665, 15.386], [6.67, 2.497, 19.674], [8.248, 1.142, 19.766], [1.933, 6.007, 19.719], [5.75, 4.249, 20.2], [4.168, 4.308, 23.85], [5.602, 0.807, 22.327], [9.415, 0.811, 23.852], [5.813, 0.942, 15.678], [1.763, 9.559, 21.842], [6.667, 2.446, 17.671], [9.418, 4.31, 23.85], [3.088, 7.963, 19.366], [0.599, 7.799, 20.163], [9.734, 2.562, 22.034], [0.465, 0.91, 20.227], [3.079, 8.103, 14.099], [8.269, 9.558, 23.425], [9.739, 9.563, 22.036], [4.486, 2.558, 22.036], [7.281, 9.831, 19.751], [1.065, 2.719, 18.292], [7.012, 6.06, 21.841], [9.737, 6.06, 22.03], [1.479, 3.373, 15.002], [6.98, 5.818, 19.696], [6.156, 7.782, 20.186], [10.247, 9.514, 15.962], [8.268, 2.56, 23.427], [4.487, 9.557, 22.034], [7.014, 9.554, 21.843], [6.977, 4.312, 23.797], [1.727, 7.808, 23.793], [2.3, 2.721, 19.786], [1.763, 6.056, 21.838], [6.938, 4.343, 14.27], [0.982, 6.085, 18.061], [4.488, 6.057, 22.034], [0.351, 0.813, 22.326], [5.753, 0.806, 20.28], [6.065, 9.601, 18.24], [0.691, 4.216, 20.266], [1.699, 9.719, 19.632], [1.562, 1.726, 13.926], [9.419, 7.808, 23.846], [9.943, 7.594, 16.412], [0.354, 7.809, 22.322], [5.606, 7.807, 22.327], [3.018, 6.057, 23.422], [3.017, 2.559, 23.425], [4.167, 7.807, 23.85], [9.751, 2.454, 19.284], [3.019, 9.556, 23.424], [7.011, 2.558, 21.844], [6.974, 0.808, 23.797], [4.918, 8.056, 18.504], [0.354, 8.886, 14.136], [3.972, 2.406, 17.223], [4.462, 7.118, 15.104], [7.967, 2.733, 15.027], [8.74, 0.2, 13.16], [2.877, 0.775, 19.296], [4.432, 8.263, 16.52], [5.794, 8.354, 13.986], [8.571, 6.252, 18.728], [4.403, 4.566, 17.281], [2.584, 4.71, 13.557], [7.722, 1.523, 16.353], [0.443, 5.244, 15.97], [5.274, 3.522, 15.238], [5.944, 5.971, 14.923], [2.067, 1.242, 17.025], [4.439, 10.17, 14.274], [2.332, 10.348, 13.15], [1.612, 7.989, 12.011]]}, "structure_after_r2SCAN": {"cell_angstrom": [10.5, 10.5, 29.0], "elements": "O O O Si O Si Si Si O O O O O O Si O Si Si O O O O O O Si O Si O O Si Si Si O Si O O O Si Si O O O O O O O O Si O O O Si O Si O O O O O O Si O Si O Si O Si O Si O Si O O O O O O O Hf O O O O O O Hf Hf Hf O Hf O Hf O O Hf O O O O O O O O O O Hf O O Hf O O O O Hf O Hf Hf O O O O Hf O Hf O O Hf O O O Hf Hf O O Hf Hf Hf Hf O Hf Hf O O Hf O O Nb O Ca O O O O Ca Ca Nb Ca O O Ca Ca O O", "tags": "1010001111111110011110001100010101011111001110111010111000000010011100001121121121221222111112221212112112221122111122222121122111112122222122211111111111111111111", "positions_angstrom": [[5.405, 7.247, 11.553], [4.009, 0.845, 5.744], [9.918, 4.315, 12.129], [4.506, 9.771, 5.859], [3.148, 3.468, 6.212], [2.521, 4.906, 6.808], [3.618, 4.972, 9.728], [9.104, 2.956, 9.28], [3.601, 1.93, 14.596], [8.93, 9.054, 18.913], [6.552, 3.767, 12.504], [4.99, 9.775, 12.032], [2.816, 6.046, 10.678], [7.539, 8.613, 12.121], [4.718, 2.273, 15.753], [4.399, 2.02, 8.104], [7.486, 9.611, 6.051], [4.177, 2.148, 9.722], [10.272, 1.711, 12.847], [1.757, 3.038, 12.3], [7.297, 1.249, 12.228], [7.993, 0.663, 5.91], [10.472, 0.589, 6.294], [8.596, 8.468, 5.636], [4.324, 9.95, 10.555], [7.571, 6.546, 10.381], [9.773, 7.464, 6.192], [3.448, 8.718, 5.148], [9.188, 4.302, 8.322], [0.207, 2.927, 11.82], [3.411, 1.947, 6.807], [8.488, 7.625, 11.17], [0.634, 7.739, 5.303], [9.864, 5.638, 13.081], [2.069, 1.305, 7.465], [1.073, 7.781, 9.792], [3.192, 5.815, 15.534], [5.939, 8.482, 12.461], [1.783, 8.996, 13.545], [7.871, 3.098, 10.283], [2.666, 6.396, 6.1], [0.243, 10.16, 8.69], [9.166, 8.655, 10.129], [3.256, 3.444, 10.062], [9.559, 6.904, 12.075], [9.349, 5.873, 6.12], [5.713, 9.904, 9.71], [2.316, 7.615, 10.77], [3.43, 8.654, 10.227], [8.902, 1.745, 8.188], [3.475, 0.777, 10.27], [9.834, 4.478, 6.833], [5.208, 5.185, 9.996], [6.854, 2.545, 11.439], [-0.08, 2.666, 10.219], [1.863, 9.152, 6.988], [10.144, 7.732, 7.769], [6.03, 9.548, 5.278], [9.42, 3.087, 6.028], [0.948, 4.583, 6.982], [9.185, 1.55, 6.588], [3.348, 5.159, 8.166], [5.975, 6.58, 10.158], [7.209, 9.273, 7.614], [2.166, 7.961, 5.874], [5.512, 2.274, 10.56], [-0.096, 8.618, 9.086], [8.63, 5.471, 14.12], [1.078, 0.036, 7.35], [4.611, 9.432, 7.457], [5.838, 8.989, 8.412], [5.655, 7.423, 8.8], [1.082, 9.464, 18.088], [0.75, 5.908, 13.81], [1.934, 4.137, 24.069], [8.566, 10.455, 15.568], [5.889, 5.938, 18.489], [4.372, 0.628, 24.119], [10.142, 7.544, 18.564], [8.46, 3.635, 19.724], [1.969, 2.391, 22.112], [9.311, 1.631, 17.57], [1.932, 0.637, 24.066], [7.185, 7.632, 24.07], [3.296, 4.323, 19.525], [5.81, 4.132, 22.596], [0.562, 4.134, 22.594], [8.478, 5.88, 23.694], [1.061, 0.58, 15.643], [6.844, 2.319, 19.932], [8.415, 0.959, 20.016], [2.02, 5.828, 19.95], [5.959, 4.056, 20.495], [4.375, 4.13, 24.12], [5.81, 0.63, 22.597], [9.623, 0.633, 24.122], [5.84, 1.079, 15.616], [1.971, 9.382, 22.112], [6.712, 2.182, 17.922], [9.626, 4.132, 24.119], [3.268, 7.751, 19.664], [0.74, 7.667, 20.405], [9.941, 2.385, 22.304], [0.654, 0.736, 20.493], [2.966, 8.46, 14.572], [8.476, 9.38, 23.695], [9.946, 9.385, 22.306], [4.693, 2.38, 22.306], [7.392, 9.641, 19.981], [1.236, 2.432, 18.522], [7.22, 5.883, 22.11], [9.944, 5.883, 22.3], [1.376, 3.48, 15.06], [7.249, 5.596, 19.942], [6.39, 7.599, 20.446], [10.308, 9.6, 16.123], [8.475, 2.382, 23.696], [4.695, 9.379, 22.304], [7.221, 9.377, 22.113], [7.185, 4.134, 24.066], [1.934, 7.631, 24.063], [2.424, 2.556, 20.046], [1.971, 5.879, 22.107], [6.937, 4.422, 14.283], [1.174, 6.036, 18.239], [4.695, 5.88, 22.303], [0.559, 0.636, 22.596], [5.942, 0.633, 20.542], [6.108, 9.4, 18.524], [0.863, 4.045, 20.503], [1.899, 9.548, 19.926], [1.523, 1.815, 14.103], [9.626, 7.63, 24.116], [10.152, 7.667, 16.562], [0.562, 7.631, 22.591], [5.813, 7.63, 22.596], [3.226, 5.879, 23.692], [3.225, 2.382, 23.695], [4.375, 7.629, 24.12], [9.894, 2.211, 19.428], [3.226, 9.379, 23.694], [7.218, 2.381, 22.113], [7.182, 0.631, 24.066], [5.104, 7.775, 18.819], [0.282, 9.043, 14.184], [3.969, 2.394, 17.17], [4.382, 7.186, 15.162], [8.002, 2.964, 15.34], [8.789, 0.066, 13.18], [3.082, 0.62, 19.584], [4.666, 7.805, 16.828], [5.639, 8.5, 14.019], [8.818, 6.215, 19.016], [4.358, 4.572, 17.445], [2.572, 4.701, 13.545], [7.755, 1.567, 16.471], [0.714, 5.49, 16.017], [5.394, 3.71, 15.491], [5.732, 6.026, 14.509], [2.37, 0.916, 17.362], [4.438, 10.44, 14.096], [2.287, 10.477, 13.156], [1.925, 7.969, 12.277]]}, "run_times": ["melt and quench of 2 cells with the learned potential PET-MAD, 64 runs (163 atoms): 3,437 to 7,328 s each on 4 vCPUs (AMD EPYC).", "r²SCAN relaxation, 128 runs (163 atoms): 124 to 927 s each on 16 vCPUs (AMD EPYC, Intel Xeon).", "HSE06 single point, 4 runs (163 atoms): 582 to 1,084 s each on 16 vCPUs (AMD EPYC, Intel Xeon)."]}